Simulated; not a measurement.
{"formula": "Ir3ZnIn2", "space_group": "P4/mmm", "property": "electric field gradients and quadrupole couplings", "method": {"name": "r²SCAN", "program": "dft", "known_error": "In our tests on 74 crystals, 83 quadrupole couplings of various elements lay typically 10% from the measured ones, and within 25% four times in five, though small ones can be far off."}, "notes": ["Spin–orbit coupling is left out, which can move the gradients at and beside Ir and In. In our tests it moved some heavy elements' by next to nothing, and Bi's in Bi₂Se₃ by over half."], "caution": "Some of these results are doubtful; see the notes after them.", "structure": {"cell": {"a": 3.154, "c": 9.441}, "sites": [["Ir", "1a", 0, 0, 0], ["Ir", "2g", 0, 0, 0.3484], ["Zn", "1d", 0.5, 0.5, 0.5], ["In", "2h", 0.5, 0.5, 0.1767]], "relaxed_in": "r²SCAN", "starting_structure": "a guess, made by putting other elements into a known structure and scaling its cell"}, "values": {"sites": null}, "ground_state": {"method": "r²SCAN", "program": "dft", "energy_above_hull_meV_per_atom": 62, "magnetic_order": "none"}, "notes_on_the_results": {"notes": ["The gradients are for atoms at rest. Vzz is the tensor's principal value of largest size, in 10²¹ V/m², and η its asymmetry. C_Q is the size of eQVzz/h, for ¹⁹¹Ir, which has spin 3/2 and Q = +816 mb (Stone, IAEA, INDC(NDS)-0833, 2021). A site's number counts its element's sites in the structure's order. None is given as a value, since a gradient at Ir didn't settle.", "At Ir1, Vzz = +3.40 along c and η = 0, so ¹⁹¹Ir has C_Q = 67.2 MHz and its NQR line at 33.6 MHz.", "The gradient at Ir2 didn't settle, since its Vzz of about −0.22 changes by 0.32 on a coarser mesh of k-points.", "By Löwdin's projections, Ir1's d orbitals hold 8.26 electrons, and dxy + dx²−y² − (dxz + dyz)/2 − dz² is 0.00, with z along the axis of Vzz. These counts move charge from anions to cations, so they compare only between sites with like neighbours, and to about 0.03 electron. A positive imbalance makes Vzz more positive, but uneven p orbitals, which aren't counted, often outweigh it.", "Vzz at other sites: Zn +0.38, In −0.32. Vzz at Zn is unsure, since it changes much with the k-points.", "At another element's site that isn't called unsure, a coarser mesh of k-points may change the gradient by up to a quarter, or by 0.04 × 10²¹ V/m² where it is small."]}, "run_times": {"this_property": ["r²SCAN single point with electric field gradients (6 atoms, 3,888 k-points, 800 eV cutoff): 29 s on 16 vCPUs (AMD EPYC).", "r²SCAN single point with electric field gradients (6 atoms, 1,960 k-points, 800 eV cutoff): 57 s on 4 vCPUs (AMD EPYC).", "r²SCAN single point (6 atoms, 968 k-points): 17 s on 4 vCPUs (AMD EPYC).", "Together these used 13 vCPU-minutes."]}}